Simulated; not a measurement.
{"formula": "ScCrPt4Ga2", "space_group": "P4/mmm", "property": "Bader charges", "method": {"name": "r²SCAN, with Bader's analysis of the density", "program": "our DFT code", "known_error": "In our tests on over 100 crystals, our DFT code's and VASP's mean charges of an element differed by 0.01 e in the median, and by about 0.3 e at most, in perchlorates, where our DFT code's match a calculation with all the electrons."}, "notes": ["Sites are numbered by element in the order of the structure's list, and are given only where an element's atoms differ by 0.05 e or more.", "A Bader charge is not an oxidation state: in a salt it's usually smaller, and in an alloy it also counts how the atoms share the space.", "Our own script averages the atoms' charges, and gives any maximum of the density on a bond between two like atoms of a non-metal or metalloid to those atoms.", "Electrons between the atoms, as in an electride, count as an atom's unless the density has a maximum there.", "The values leave out spin–orbit coupling.", "The remaining notes are on the crystal's structure and ground state.", "r²SCAN puts the magnetic metals Cr, Fe and Co too low in energy beside many of their compounds, so one that has been made can seem unstable, most of all where that element is among its competing phases.", "r²SCAN can give a metal moments that are too large, or that the real one lacks, and can choose the wrong order."], "values": {"mean_charges_e": {"Sc": 1.64, "Cr": 1.01, "Pt": -0.95, "Ga": 0.57}, "charges_of_unlike_sites_e": {"Ga1": 0.69, "Ga2": 0.45}, "mean_basin_volumes_Å3": {"Sc": 9.2, "Cr": 10.1, "Pt": 19.5, "Ga": 12.1}}, "structure": {"cell": {"a": 4.039, "c": 7.443}, "sites": [["Sc", "1a", 0, 0, 0], ["Cr", "1d", 0.5, 0.5, 0.5], ["Pt", "4i", 0, 0.5, 0.2543], ["Ga", "1b", 0, 0, 0.5], ["Ga", "1c", 0.5, 0.5, 0]], "relaxed_in": "r²SCAN", "starting_structure": "a calculated one from the Open Quantum Materials Database"}, "ground_state": {"method": "r²SCAN", "program": "our DFT code", "energy_above_hull_meV_per_atom": 58, "magnetic_order": "antiferromagnetic"}, "run_times": {"this_property": ["Our DFT code, r²SCAN single point with Bader charges (16 atoms, 392 k-points, spin-polarised): 37 s on 16 vCPUs (Intel Xeon)."]}}